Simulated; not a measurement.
{"title": "an adsorbed Ni atom taking I from the terrace, and leaving as NiI, on Ni(111) with 1 I on the cell's terrace", "sort": "a metal adatom's uptake of a ligand, and its desorption", "process": "chemical etching, by neutral molecules or atoms in a vacuum, with no ions, light or solvent", "equation": "*Ni + *I → NiI(g)", "notation": "A star marks an atom or group that is bound to the metal, and (g) one molecule in the gas. The adatom is written with every ligand that touches it, whether or not that also touches the terrace.", "surface": "Ni(111), with one Ni adatom as *Ni, and 1 further I on the terrace in each cell (1.2 per nm²). A learned potential relaxed 240 arrangements, and DFT 3 of the lowest that have just those ligands on the adatom, a further I near it and a whole terrace. The lowest that kept those ligands and the terrace in DFT is used, and another form may be lower.", "series": [{"series": "A metal's adatom takes a ligand from the terrace and desorbs (the element that it takes: I; the atoms of that element that it already has: 0; its other ligands, which are O atoms: 0; the atoms of that element on the cell's terrace: 1)", "what_changes": "the metal and its face", "here": "Ni on Ni(111)"}, {"series": "A metal's adatom takes a ligand from the terrace and desorbs (the metal and its face: Ni on Ni(111); the atoms of that element that it already has: 0; its other ligands, which are O atoms: 0; the atoms of that element on the cell's terrace: 1)", "what_changes": "the element that it takes", "here": "I"}, {"series": "A metal's adatom takes a ligand from the terrace and desorbs (the metal and its face: Ni on Ni(111); the element that it takes: I; its other ligands, which are O atoms: 0; the atoms of that element on the cell's terrace: 1)", "what_changes": "the atoms of that element that it already has", "here": 0}], "method": {"slab": "The slab was cut from the bulk crystal, with 4 atomic layers. The lowest 2 are held at the bulk's places. For this record DFT relaxed all but the 32 held atoms of the slab's 66 (Ni₆₅I), in a periodic cell of 9.80 by 9.80 Å at 120° (0.83 nm²) that is 20 Å high.", "dft": "Plane-wave PAW DFT, with a cutoff of 510 eV (around which the plane waves fade out), a 3×3 mesh of k-points shifted from Γ by 0.5 and 0.5 of a step, Gaussian smearing of 0.2 eV and a dipole correction. Each gas is one molecule in a box, at the same cutoff. Structures were converged on r²SCAN+rVV10's own forces, to 0.03 eV/Å unless a doubt says otherwise, by our optimiser, in which a learned potential only chooses the next point. Each energy is then a single point with a search for lower electronic states, magnetic ones included. That search keeps the metal's magnetic order.", "search": "Paths were searched with the potential PET-MAD (PET-MAD-S 1.6, learned from r²SCAN without spin), with D3(BJ) added. From 2 choices of reacting atoms it relaxed 94 poses with the bonds half made, tried to climb from 1 of them to saddles, and drove the bonds from 10 other starts, and found 10 paths, repeats included. The choices were of these sorts: with I pulled along the terrace; with I pulled off the terrace. 3 of the lowest paths were then tried in DFT. The record gives the lowest, preferring those without side reactions. Each saddle has a negative curvature in DFT, and was followed down on both sides. A lower path, or another reaction altogether, may exist. Beside those counts, a second search from 21 new starts, with another learned potential, offered DFT one further path. Lastly, a learned potential tried 97 hops, turns and uptakes, in search of a lower route, with any minima that the terrace's symmetry or an exchange of like atoms relates taken as one. That gave none.", "zero_point_terms": "They are harmonic, from the vibrations of 8 atoms at and around the reacting bonds, with all the others held.", "warnings": "The optimiser's points go through the program's interface for dynamics, which can warn of a trajectory's energy whenever the search jumps to an unrelated structure. A real change of electronic state at a given structure shows against its single point, and is then listed as a doubt."}, "known_errors": ["This sort of step hasn't been checked against measurements. In a related check of 14 measured bonds of H, O, Cl and I atoms to metals, r²SCAN+rVV10 overbound by a mean 12% (28% in the four with a halogen), where RPBE erred by 5%.", "In 25 such steps whose site and path were searched again, from other seeds and harder, the barrier moved by a mean 0.09 eV (16%). It fell by 0.1 to 0.2 eV in four, and rose by 0.1 to 0.5 eV in six. ", "Energies are electronic ones, extrapolated to no smearing, with no zero-point, thermal or entropy terms and no spin–orbit coupling. They hold for this slab and coverage, and the slab's size wasn't varied for this case.", "The adatom stands for one that a step edge, an ion or earlier etching has supplied, and the cost of making it isn't included. Real metals often etch through a thicker reacted layer, or as dimers and trimers, which weren't calculated."], "doubts": ["The leaving molecule has an open shell, for which semilocal DFT without spin–orbit coupling is less sure. That bears only on the energies to the gas."], "reacting_bonds": {"mechanism_searched": "The adatom binds one more I, which may also stay bound to the terrace. The path ends at the adsorbed NiI, if that has a minimum, and the desorption is then given only as an energy.", "bonds_to_form": ["Ni65–I66"], "bonds_free_to_break_or_stay": ["Ni63–I66", "Ni64–I66"]}, "outcome": "One saddle was found on the path. The step's largest rise is from the surface before the step to the products apart. At the path's end the new ligand is on 3 terrace atoms.", "values": [{"quantity": "barrier", "definition": "The energy of the saddle less that of the surface before the step.", "eV": {"r²SCAN+rVV10": 0.11, "rev-vdW-DF2": 0.11, "RPBE": 0.12}, "agreement": "The slab's 2 methods with dispersion span 0.00 eV, or 0% of r²SCAN+rVV10's value.", "zero_point_term_to_add_eV": {"r²SCAN+rVV10": -0.01}}, {"quantity": "reverse barrier", "definition": "The energy of the saddle less that of the path's end.", "eV": {"r²SCAN+rVV10": 0.05, "rev-vdW-DF2": 0.11, "RPBE": 0.13}, "agreement": "The slab's 2 methods with dispersion span 0.06 eV.", "zero_point_term_to_add_eV": {"r²SCAN+rVV10": 0.0}}, {"quantity": "largest rise", "definition": "Each method's own largest rise from one state to a later one, between the reactants and the products, among the states that it calculated. In r²SCAN+rVV10 it's from the surface before the step to the products apart.", "eV": {"r²SCAN+rVV10": 3.85, "rev-vdW-DF2": 3.65, "RPBE": 2.56}, "agreement": "The slab's 2 methods with dispersion span 0.20 eV, or 5% of r²SCAN+rVV10's value.", "zero_point_term_to_add_eV": {"r²SCAN+rVV10": -0.03}}, {"quantity": "reaction energy", "definition": "The energy of the products apart less that of the surface before the step. It's negative where the step releases energy. The surface after was relaxed from this path's end, and may not be in its lowest form.", "eV": {"r²SCAN+rVV10": 3.85, "rev-vdW-DF2": 3.65, "RPBE": 2.54}, "agreement": "The slab's 2 methods with dispersion agree on the sign, and span 0.20 eV, or 5% of r²SCAN+rVV10's value. RPBE, without dispersion, has the same sign as r²SCAN+rVV10.", "zero_point_term_to_add_eV": {"r²SCAN+rVV10": -0.03}}, {"quantity": "reaction energy before anything leaves", "definition": "The energy of the path's end less that of the surface before the step. The path's end may not be the adsorbed product's lowest form.", "eV": {"r²SCAN+rVV10": 0.06, "rev-vdW-DF2": 0.0, "RPBE": -0.01}, "agreement": "The slab's 2 methods with dispersion span 0.06 eV.", "zero_point_term_to_add_eV": {"r²SCAN+rVV10": -0.01}}, {"quantity": "desorption energy of what leaves", "definition": "The energy of the products apart less that of the path's end. It includes the surface's relaxation afterwards, and no barrier to it was searched for. The path's end may not be the adsorbed product's lowest form.", "eV": {"r²SCAN+rVV10": 3.79, "rev-vdW-DF2": 3.65, "RPBE": 2.56}, "agreement": "The slab's 2 methods with dispersion agree on the sign, and span 0.14 eV, or 4% of r²SCAN+rVV10's value. RPBE, without dispersion, has the same sign as r²SCAN+rVV10.", "zero_point_term_to_add_eV": {"r²SCAN+rVV10": -0.02}}, {"quantity": "reaction energy to the lowest adsorbed product found", "definition": "The energy of the lowest adsorbed product of a separate search, to which no path was calculated, less that of the surface before the step. In it the adatom is on 3 terrace atoms, and has I at 2.57 Å (on 3 terrace atoms).", "eV": {"r²SCAN+rVV10": -0.05, "rev-vdW-DF2": -0.11, "RPBE": -0.12}}, {"quantity": "desorption energy from the lowest adsorbed product found", "definition": "The energy of the products apart less that of this adsorbed product. No barrier to it was searched for.", "eV": {"r²SCAN+rVV10": 3.9, "rev-vdW-DF2": 3.76, "RPBE": 2.66}, "agreement": "The slab's 2 methods with dispersion agree on the sign, and span 0.14 eV, or 4% of r²SCAN+rVV10's value. RPBE, without dispersion, has the same sign as r²SCAN+rVV10."}], "rate_constants": {"about": "log₁₀ of rates in s⁻¹ over one saddle at one site, by harmonic transition-state theory. Each takes its method's energies, and r²SCAN+rVV10's quantum vibrations of the atoms that the zero-point terms cover, with those under 50 cm⁻¹ raised to that. The spread is that of the methods with dispersion. It isn't the whole error, since tunnelling, other paths, anharmonic motion and the other atoms' entropy are left out. None is given where a barrier is too low for the theory, or from a molecule that the method binds by under 3kT. They haven't been checked against measurements, and aren't rates of growth or etching.", "tables": [{"of": "From the surface before the step over the saddle. The products lie above this saddle, so the whole step can be far slower.", "rates": [{"celsius": 25, "log10_per_second": {"r²SCAN+rVV10": 10.6, "rev-vdW-DF2": 10.6, "RPBE": 10.5}, "spread_in_decades": 0.0}, {"celsius": 250, "log10_per_second": {"r²SCAN+rVV10": 11.4, "rev-vdW-DF2": 11.4, "RPBE": 11.4}, "spread_in_decades": 0.0}, {"celsius": 600, "log10_per_second": {"r²SCAN+rVV10": 11.9, "rev-vdW-DF2": 11.8, "RPBE": 11.8}, "spread_in_decades": 0.1}]}, {"of": "Backwards from the path's end over the saddle.", "rates": [{"celsius": 25, "log10_per_second": {"r²SCAN+rVV10": 11.5, "rev-vdW-DF2": 10.4, "RPBE": 10.1}, "spread_in_decades": 1.1}, {"celsius": 250, "log10_per_second": {"r²SCAN+rVV10": 11.8, "rev-vdW-DF2": 11.2, "RPBE": 11.1}, "spread_in_decades": 0.6}, {"celsius": 600, "log10_per_second": {"r²SCAN+rVV10": 12.0, "rev-vdW-DF2": 11.7, "RPBE": 11.6}, "spread_in_decades": 0.3}]}]}, "notes": ["rev-vdW-DF2's values are less sure, since the program warned of the leaving gas (fractionally occupied shell)."], "states": {"about": "All of these are r²SCAN+rVV10's, unless a key names another method. An atom's number is its place in the cell, and a bonded neighbour is any atom within about 1.3 times the sum of the covalent radii, which at a saddle can be a mere contact. Energies count from the surface before the step, with any arriving gas far away. An imaginary wavenumber is from DFT's curvature along a direction that the optimiser's model gave, so its size is a lower limit. Atoms' moments are Hirshfeld's. Where a molecule has no bound empty level, its LUMO is a state of its box. A d band's centre is taken from 10 eV below the Fermi level to 5 eV above. The dipole is the whole cell's, and is positive where its positive end is on top.", "in_order": [{"state": "the surface before the step", "is": "a minimum", "energy_eV": 0.0, "lengths_Å": {"Ni65–I66": 4.31, "Ni63–I66": 2.58, "Ni64–I66": 2.59}, "bonded_neighbours_Å": {"Ni63": "9 Ni at 2.41 to 2.53, I66 2.58", "Ni64": "9 Ni at 2.41 to 2.53, I66 2.59", "Ni65": "Ni57 2.28, Ni53 2.28, Ni56 2.29", "I66": "Ni63 2.58, Ni64 2.59, Ni52 2.59"}, "bader_charges_e": {"Ni63": 0.03, "Ni64": 0.03, "Ni65": 0.13, "I66": -0.27}, "moments_muB": {"cell": 50.89, "Ni63": 0.7, "Ni64": 0.71, "Ni65": 1.01, "I66": 0.08}, "work_function_eV": 4.4, "d_band_centres_from_the_fermi_level_eV": {"Ni63": -1.95, "Ni64": -1.95, "Ni65": -1.55}, "cell's_moment_by_method_muB": {"r²SCAN+rVV10": 50.9, "rev-vdW-DF2": 41.7, "RPBE": 42.7}, "dipole_e_Å": 0.27}, {"state": "the path's start", "is": "a minimum", "energy_eV": 0.0, "lengths_Å": {"Ni65–I66": 4.3, "Ni63–I66": 2.58, "Ni64–I66": 2.59}}, {"state": "the saddle", "is": "a saddle", "energy_eV": 0.11, "lengths_Å": {"Ni65–I66": 3.54, "Ni63–I66": 2.59, "Ni64–I66": 2.59}, "angles_deg": {"Ni63–I66–Ni65": 98, "Ni64–I66–Ni65": 98}, "imaginary_wavenumber_per_cm": 53, "bonded_neighbours_Å": {"Ni63": "9 Ni at 2.42 to 2.56, I66 2.59", "Ni64": "9 Ni at 2.41 to 2.56, I66 2.59", "Ni65": "Ni53 2.24, Ni56 2.24, Ni52 2.53", "I66": "Ni64 2.59, Ni63 2.59, Ni52 2.61"}, "bader_charges_e": {"Ni63": 0.03, "Ni64": 0.03, "Ni65": 0.16, "I66": -0.29}, "moments_muB": {"cell": 51.08, "Ni63": 0.7, "Ni64": 0.7, "Ni65": 1.12, "I66": 0.08}, "work_function_eV": 4.37, "dipole_e_Å": 0.28, "other_bonds_since_the_reactants": "Ni52–Ni65 formed, and Ni57–Ni65 parted"}, {"state": "the path's end", "is": "a minimum", "energy_eV": 0.06, "lengths_Å": {"Ni65–I66": 2.65, "Ni63–I66": 2.67, "Ni64–I66": 2.72}, "bonded_neighbours_Å": {"Ni63": "9 Ni at 2.43 to 2.50, I66 2.67", "Ni64": "9 Ni at 2.43 to 2.50, I66 2.72", "Ni65": "Ni52 2.25, Ni56 2.33, Ni53 2.38, I66 2.65", "I66": "Ni65 2.65, Ni63 2.67, Ni64 2.72, Ni52 2.76"}, "bader_charges_e": {"Ni63": 0.02, "Ni64": 0.03, "Ni65": 0.21, "I66": -0.29}, "moments_muB": {"cell": 51.07, "Ni63": 0.71, "Ni64": 0.73, "Ni65": 1.03, "I66": 0.07}, "work_function_eV": 4.46, "dipole_e_Å": 0.24, "other_bonds_since_the_reactants": "Ni52–Ni65 formed, and Ni57–Ni65 parted"}, {"state": "the surface after the step", "is": "a minimum", "bonded_neighbours_Å": {"Ni63": "9 Ni at 2.44 to 2.45", "Ni64": "9 Ni at 2.44 to 2.45"}, "bader_charges_e": {"Ni63": -0.03, "Ni64": -0.03}, "moments_muB": {"cell": 50.64, "Ni63": 0.81, "Ni64": 0.81}, "work_function_eV": 4.99, "cell's_moment_by_method_muB": {"r²SCAN+rVV10": 50.6, "rev-vdW-DF2": 41.1, "RPBE": 41.9}, "dipole_e_Å": 0.0}, {"state": "the leaving gas", "is": "a molecule of NiI", "lengths_Å": {"Ni65–I66": 2.33}, "bonded_neighbours_Å": {"Ni65": "I66 2.33", "I66": "Ni65 2.33"}, "bader_charges_e": {"Ni65": 0.36, "I66": -0.36}, "moments_muB": {"molecule": 1.0, "Ni65": 1.0}, "homo_lumo_gap_eV": {"r²SCAN+rVV10": 1.26}}]}, "structures": {"about": "Positions in Å of the reacting groups and the atoms that hold them, with the vacuum along +z. The minima and saddles are r²SCAN+rVV10's. The slab is periodic in its plane, so two bonded atoms may be printed a cell apart.", "the path's start": "Ni52 1.27 3.56 12.05; Ni53 2.45 5.68 11.97; Ni56 3.70 3.52 11.97; Ni57 4.92 5.66 11.97; Ni63 0.01 1.37 12.02; Ni64 -1.26 3.56 12.01; Ni65 3.68 4.95 13.75; I66 -0.03 2.81 14.16", "the saddle": "Ni52 1.32 3.59 12.11; Ni53 2.45 5.73 11.92; Ni56 3.75 3.49 11.92; Ni57 4.88 5.64 12.02; Ni63 0.02 1.38 12.02; Ni64 -1.24 3.56 12.01; Ni65 2.99 4.55 13.75; I66 -0.06 2.79 14.19", "the path's end": "Ni52 1.24 3.55 11.89; Ni53 2.47 5.68 11.99; Ni56 3.71 3.52 11.99; Ni57 4.91 5.65 12.00; Ni63 0.01 1.38 12.03; Ni64 -1.24 3.55 12.03; Ni65 2.33 4.11 13.78; I66 0.09 2.80 14.29"}, "run_times": ["search for an adatom's site with the learned potential PET-MAD and D3(BJ), 2 runs (66 atoms): 181 to 288 s each on 16 vCPUs (AMD EPYC).", "r²SCAN+rVV10 relaxation, with the learned potential PET-MAD choosing the steps, 8 runs (64 to 66 atoms): 351 to 1,810 s each on 16 vCPUs (AMD EPYC, Intel Xeon, Intel Xeon Platinum 8488C).", "r²SCAN+rVV10 single point, with a search for lower electronic states, 11 runs (64 to 66 atoms): 282 to 1,043 s each on 16 vCPUs (AMD EPYC, AMD EPYC 9755, Intel Xeon, Intel Xeon 6975P-C).", "r²SCAN+rVV10 relaxations of a molecule in the DFT code, from several shapes and spins (2 atoms): 802 s on 8 vCPUs (Intel Xeon).", "search for the step's paths with the learned potential PET-MAD and D3(BJ) (66 atoms): 301 s on 16 vCPUs (AMD EPYC).", "starts for a second search with the learned potential PET-MAD and D3(BJ) (66 atoms): 194 s on 8 vCPUs (AMD EPYC).", "searches for saddles and their ends with a learned potential, and not DFT, 6 runs (66 atoms): 3 to 40 s each on one shared H100.", "single points on a second search's paths with the learned potential PET-MAD and D3(BJ) (66 atoms): 30 s on 4 vCPUs (Intel Xeon).", "r²SCAN+rVV10 search for saddles and their ends in the DFT code, with the learned potential PET-MAD choosing the steps (66 atoms): 5,775 s on 16 vCPUs (Intel Xeon).", "r²SCAN+rVV10 relaxation of a molecule in the DFT code, with the learned potential PET-MAD choosing the steps, 2 runs (2 atoms): 171 to 298 s each on 8 vCPUs (Intel Xeon).", "r²SCAN+rVV10 single point of a molecule in the DFT code, with a search for lower electronic states, 2 runs (2 atoms): 84 to 95 s each on 8 vCPUs (AMD EPYC).", "rev-vdW-DF2 single point of a molecule in the DFT code, with a search for lower electronic states (2 atoms): 239 s on 8 vCPUs (Intel Xeon).", "RPBE single point of a molecule in the DFT code, with a search for lower electronic states (2 atoms): 124 s on 8 vCPUs (Intel Xeon).", "rev-vdW-DF2 single point, with a search for lower electronic states, 2 runs (66 atoms): 200 to 280 s each on 16 vCPUs (Intel Xeon, Intel Xeon 6975P-C).", "RPBE single point, with a search for lower electronic states, 2 runs (66 atoms): 253 to 288 s each on 16 vCPUs (Intel Xeon, Intel Xeon 6975P-C).", "rev-vdW-DF2 single points on 3 structures in the DFT code, with a search for lower electronic states (66 atoms): 711 s on 16 vCPUs (Intel Xeon).", "RPBE single points on 3 structures in the DFT code, with a search for lower electronic states (66 atoms): 371 s on 16 vCPUs (AMD EPYC).", "r²SCAN+rVV10 force constants by finite differences in the DFT code, 4 runs (64 to 66 atoms): 1,715 to 3,056 s each on 16 vCPUs (AMD EPYC, Intel Xeon).", "r²SCAN+rVV10 force constants by finite differences in the DFT code (2 atoms): 464 s on 8 vCPUs (Intel Xeon).", "relaxations with a learned potential, and not DFT (66 atoms): 1 s on one shared H100."]}